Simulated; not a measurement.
{"formula": "YMgHg2", "space_group": "Fm-3m", "property": "optical response and colour of a metal", "method": {"name": "r²SCAN", "program": "dft", "known_error": "In our tests on 21 metals, its reflectance near 633 nm missed the measured one by 4 percentage points in the median, but by 19 to 28 in copper, TiN and AuAl₂, and in an earlier test by 38 in VN."}, "notes": ["The spectrum is that of independent particles, without local fields or spin–orbit coupling. The free electrons' damping isn't calculated, but taken as 0.1 eV. The transitions between bands are smeared by 0.1 eV, and their lifetimes, which would smooth peaks and dips, are left out.", "A reflectance is a flat surface's at normal incidence, and the colour is that of its mirror reflection in daylight. They and ε are means over polarisations. The film is free-standing and has that mean ε, and the sunlight is AM1.5G. The sphere is far smaller than the wavelength, and a value for a range is a mean over photon energy. The dip is the lowest clear local minimum from 390 to 750 nm, and its place is only rough.", "The lowest plasmon is taken as the first energy at which ε₁ rises through zero with an ε₂ under 2, or under 5 if that zero is sharp. The strongest peak of energy loss can lie far higher. Over 8 eV ε₁ often grazes zero, so the plasmon can be many eV wide, and another zero could have counted. Its energy hasn't been tested against measurement."], "values": {"unscreened_plasma_energy_of_free_electrons_eV": 5.89, "lowest_plasmon_eV": 9.38, "interband_onset_eV": null, "reflectance_percent": {"450 nm": 58, "550 nm": 66, "633 nm": 67, "650 nm": 67}, "permittivity_at_633_nm": {"ε1": -11, "ε2": 22}, "dip_in_reflectance": {"wavelength_nm": 400, "reflectance_percent": 55}, "interband_ε2": {"0.5 eV": 19, "0.75 eV": 27, "1 eV": 30, "1.25 eV": 30, "1.5 eV": 33, "2 eV": 21, "3 eV": 11, "5 eV": 4.2}, "plasmonic_quality_−ε1/ε2_at_633_nm": 0.53, "colour_CIELAB": {"L*": 85, "a*": -2, "b*": 6, "C*": 7}, "sunlight_absorbed_by_an_opaque_piece_percent": 34, "daylight_through_a_10_nm_film_percent": 23, "absorption_of_a_small_sphere_in_water_um2_per_um3": {"400 to 700 nm": 17, "700 to 1350 nm": 4.3}, "mean_interband_ε2_from_800_to_2500_nm": 29}, "structure": {"cell": {"a": 7.13}, "sites": [["Y", "4a", 0, 0, 0], ["Mg", "4b", 0.5, 0.5, 0.5], ["Hg", "8c", 0.25, 0.25, 0.25]], "relaxed_in": "r²SCAN", "starting_structure": "a calculated one from the Materials Project"}, "ground_state": {"method": "r²SCAN", "program": "dft", "energy_above_hull_meV_per_atom": 0, "magnetic_order": "none"}, "notes_on_the_results": {"notes": ["With the transitions between bands, the lowest plasmon lies at 9.38 eV, where the mean ε₁ rises through zero and ε₂, with the free electrons' part, is 1.4.", "Up to 8 eV, the mean ε₂ of the transitions between bands has a local peak of 34 at 1.6 eV. It is already over 1 at 0.3 eV, the lowest energy that is looked at, so no onset is given. A clear window, in which it stays under 1 just above the plasmon, is looked for only where the plasmon lies under 5 eV.", "The absorption of a small sphere of it in water has no strong, clear peak between 0.5 and 5 eV, but rises to 115 μm² per μm³ by 5 eV. The sphere's plasmon needs ε₁ near −3.5 and a small ε₂."]}, "run_times": {"this_property": ["r²SCAN single point with independent-particle optics (4 atoms, 9×9×9 k-mesh, 63 bands, k·p interpolation between the k-points): 35 s on 4 vCPUs (Intel Xeon)."]}}